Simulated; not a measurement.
{"formula": "GeSe2", "space_group": "P2_1/c", "property": "point defect", "of": {"defect": "As on Ge's site", "site": ["Ge", "4e", 0.1592, 0.5005, 0.2994]}, "method": {"name": "r²SCAN+rVV10 supercell at one k-point, searched from several starting structures in PBEsol, corrected for its size, and set against HSE06's band edges, with the energies of the states that are stable or nearly so from a larger supercell of 192 atoms", "program": "VASP 6.6.1, with our DFT code for the band edges and the permittivity, and pydefect 0.10.1 for the correction", "known_error": "Twenty donors' levels were 0.15 eV from measured ones on average, but the seven deeper than 0.1 eV were 0.4 off and the worst 1.4; formation energies were 0.5 eV off for Schottky and Frenkel pairs, nearly all in halides, and a like calculation of neutral oxygen vacancies was 0.8 eV off; those tests had no larger supercell."}, "notes": ["Only the nearest neighbours are listed, so longer bonds may be left out. An element's sites are numbered in the order in which the structure lists them. HSE06 often makes so wide a gap too narrow, by a few tenths of an eV or, in the widest, by over 2 eV, so levels may lie further from one edge or both than is given, and one just inside the true gap may be missed. The edges' error also passes into the formation energies of charged states, and of those with a shallow or localised carrier.", "The remaining notes are on the crystal's structure and ground state.", "A real form can lie above another if it is made at high pressure or temperature. DFT can also misrank two forms, as r²SCAN puts rutile above anatase, and hcp Co above bcc.", "The gap in r²SCAN+rVV10 is typically 20 to 30% too narrow, by our tests."], "caution": "The crystal's structure or ground state is in some doubt; see the notes after the results.", "values": {"host_band_gap_eV": 2.44, "stable_charges": [1, 0, -1], "transition_levels": [{"charges": "+1/0", "above_valence_band_eV": 0.96, "below_conduction_band_eV": 1.47}, {"charges": "0/-1", "above_valence_band_eV": 1.45, "below_conduction_band_eV": 0.99}], "formation_energy_with_fermi_level_at_valence_band_top_eV": {"+1": -0.15, "0": 0.81, "-1": 2.26}, "formation_energy_with_fermi_level_in_mid_gap_eV": 0.81, "growth_for_these_energies": {"favours_the_defect": "most", "chemical_potentials_from_elements_at_0_K_eV": {"As": -0.31, "Ge": -0.83}, "in_equilibrium_with": ["solid Ge₄Se₉ from the Materials Project", "solid As₂Se₃ from the Materials Project"]}, "unpaired_electrons": {"+1": 0, "0": 1, "-1": 0}, "capture_of_a_carrier": {"charge_before": -1, "captures": "hole", "zero_phonon_line_eV": 1.45, "relaxation_energy_eV": 0.37, "mean_phonon_energy_meV": 20, "huang_rhys_factor": 19.0, "classical_barrier_to_nonradiative_capture_eV": 0.78, "emission_peak_if_radiative_eV": 1.08, "emission_width_at_300_K_eV": 0.33}}, "structure": {"cell": {"a": 7.035, "b": 16.937, "c": 11.844, "beta": 90.84}, "sites": [["Ge", "4e", 0.1708, 0.1492, 0.2772], ["Ge", "4e", 0.1592, 0.5005, 0.2994], ["Ge", "4e", 0.342, 0.1537, 0.7216], ["Ge", "4e", 0.326, 0.6903, 0.2269], ["Se", "4e", 0.0824, 0.6605, 0.0948], ["Se", "4e", 0.1585, 0.2449, 0.1334], ["Se", "4e", 0.174, 0.0223, 0.1927], ["Se", "4e", 0.2296, 0.116, 0.9019], ["Se", "4e", 0.2774, 0.0358, 0.6195], ["Se", "4e", 0.326, 0.6775, 0.791], ["Se", "4e", 0.3278, 0.6071, 0.3863], ["Se", "4e", 0.4259, 0.1705, 0.4034]], "relaxed_in": "r²SCAN+rVV10", "starting_structure": "a calculated one from the Materials Project"}, "ground_state": {"method": "r²SCAN+rVV10", "program": "our DFT code", "energy_above_hull_meV_per_atom": 9, "magnetic_order": "none"}, "notes_on_the_results": {"notes": ["Charges from +1 to −1 were calculated, in a supercell of 96 atoms whose images lie 13.7 Å apart. There, at one mean-value k-point, away from Γ, VASP relaxed 40 defect structures with PBEsol, and then, with r²SCAN+rVV10, the best at each charge that the defect held. A relaxation stops, often at its first step in the second functional, once it is predicted to gain under 4 meV more in the first or 8 meV in the second, and that gain is counted. One that runs out of steps may have up to 50 meV left. The size correction (after Kumagai and Oba) uses a static permittivity of 5.4 to 9.5 by axis. Each of three sites of Ge had its own search through the charges. The numbers here are for the site Ge2, on which the defect costs least in r²SCAN+rVV10, to within 0.05 eV, at a charge of 0. Of the four sites that Ge has, only three were calculated.", "Aligned by the mean electrostatic potential, HSE06's valence-band top lies 0.29 eV below r²SCAN+rVV10's, and its conduction-band bottom 0.29 eV above r²SCAN+rVV10's, whose gap is 1.86 eV with the supercell's settings. Unless it is said below, a deep level stays put while those edges move, so its depth changes by that edge's shift.", "With r²SCAN+rVV10, VASP also relaxed the states that are stable or nearly so in a larger supercell, of 192 atoms whose images lie 18.3 Å apart, and corrected them likewise. That changed their energies by −0.01 eV at +1, −0.01 eV at 0 and −0.01 eV at −1. The results include those changes, while the structures, the relaxation that follows a capture and any other state's energy are the first cell's. Counting from the valence-band top, the first cell alone gave (+1/0) at 0.96 eV; (0/−1) at 1.45 eV.", "At a charge of +1, it has 4 Se at 2.36 to 2.39 Å, where Ge had 4 Se at 2.38 Å. At a charge of 0, with one unpaired electron and 74% of the atoms' spin on three Se, it has 4 Se at 2.40 to 2.57 Å, where Ge had 4 Se at 2.38 Å. At a charge of −1, it has 4 Se at 2.44 to 2.72 Å, where Ge had 4 Se at 2.38 Å, and lies 0.3 Å off the site.", "At a charge of −1 the defect can capture a hole from the valence-band top, which frees 1.45 eV. The atoms then move, by 5.7 amu^½ Å in mass-weighted distance, and give 0.37 eV to phonons, so the emission peaks at 1.08 eV. Of that relaxation, 0.05 eV is the correction for the cell's size, mostly for the ions' polarisation beyond it. The motion and its forces are only those within the cell. By the forces that set off that motion, the phonons' mean energy is 20 meV, and so the Huang–Rhys factor is 19. That makes the band 0.20 eV wide at half its height in the cold, and 0.33 eV at 300 K. The two states' parabolas cross 0.78 eV up, which is the classical barrier to capture without light. Any error in HSE06's gap passes into these energies. Stiff modes rule the phonons' mean energy, so the Huang–Rhys factor is a lower bound. In our tests in GaN, this method's emission peaks were 0.15 to 0.9 eV too low.", "The levels on the other sites are only for information, and are from r²SCAN+rVV10's energies in the first supercell, counted from HSE06's valence-band top. On Ge1 it costs 0.20 eV more in mid-gap, and has (+1/0) at 1.11 eV; (0/−1) at 1.29 eV. On Ge4 it costs 0.14 eV more in mid-gap, and has (+1/0) at 1.01 eV; (0/−1) at 1.24 eV.", "With the Fermi level less than 0.15 eV above the valence-band top, or less than 0.18 eV below the conduction-band bottom, its energy is below zero, so it would form until it had pushed the Fermi level back.", "The remaining notes are on the crystal's structure and ground state.", "The crystal lies 9 meV per atom above another structure of this formula, one from the Materials Project in space group I-42d, whose strongest bonds, judged by their lengths, form a three-dimensional network."]}, "run_times": {"this_property": ["Our DFT code, r²SCAN single point (48 atoms, 8 k-points): 43 s on 4 vCPUs (AMD EPYC 9R45).", "Our DFT code, r²SCAN single point (48 atoms, 36 k-points): 36 s on 16 vCPUs (AMD EPYC).", "Our DFT code, r²SCAN single point with band energies, 4 runs (48 atoms): from 37 s (8 k-points, bands at 10 k-points) to 62 s (8 k-points, bands at 27 k-points) on 16 vCPUs (Intel Xeon), summing to 3.1 min.", "Our DFT code, HSE06 single point with band energies (48 atoms, 4 k-points, bands at 2 k-points): 50 min on 32 vCPUs (AMD EPYC).", "Our DFT code, r²SCAN DFPT Γ-point phonons, permittivity and Born charges with their ground state (48 atoms, 12 k-points, 30-point k-mesh for the density and further k-points of its own for the field's response): 30 min on 16 vCPUs (Intel Xeon).", "pydefect, finite-size charge corrections, 48 runs: 2 to 6 s each on 4 vCPUs, summing to 2.1 min.", "Its runs, timed or not, include those on the perfect crystal, and any on an element, but not those behind its hull of competing phases."]}}